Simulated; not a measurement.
{"formula": "Cu2ZnSiS4", "space_group": "I-42m", "property": "electric field gradients and quadrupole couplings", "method": {"name": "r²SCAN", "program": "dft", "known_error": "In our tests on 74 crystals, 83 quadrupole couplings of various elements lay typically 10% from the measured ones, and within 25% four times in five, though small ones can be far off."}, "notes": ["The gradients are for atoms at rest. Vzz is the tensor's principal value of largest size. A coupling is the size of eQVzz/h, for the isotope's tabulated quadrupole moment Q (Stone, IAEA, INDC(NDS)-0833, 2021).", "The remaining notes are on the crystal's structure and ground state.", "r²SCAN puts Cu's and Ag's filled d levels too high, so such a compound's gap is typically 0.6 to 1.1 eV too narrow, and can close."], "values": {"sites": {"Cu": {"Vzz_1e21_V_per_m2": -1.84, "asymmetry": 0.0, "Vzz_axis": "along c", "isotope": "63Cu", "quadrupole_coupling_size_MHz": 9.79, "highest_NQR_line_MHz": 4.89}, "Zn": {"Vzz_1e21_V_per_m2": 3.33, "asymmetry": 0.0, "isotope": "67Zn", "quadrupole_coupling_size_MHz": 9.83, "highest_NQR_line_MHz": 2.95}, "Si": {"Vzz_1e21_V_per_m2": 0.12, "asymmetry": 0.0}, "S": {"Vzz_1e21_V_per_m2": 9.75, "asymmetry": 0.47, "isotope": "33S", "quadrupole_coupling_size_MHz": 16.4, "highest_NQR_line_MHz": 8.47}}}, "structure": {"cell": {"a": 5.225, "c": 10.486}, "sites": [["Cu", "4d", 0, 0.5, 0.25], ["Zn", "2a", 0, 0, 0], ["Si", "2b", 0, 0, 0.5], ["S", "8i", 0.2333, 0.2333, 0.3772]], "relaxed_in": "r²SCAN", "starting_structure": "a calculated one from the Alexandria database"}, "ground_state": {"method": "r²SCAN", "program": "dft", "energy_above_hull_meV_per_atom": 0, "magnetic_order": "none"}, "notes_on_the_results": {"notes": ["By Löwdin's projections, Cu's d orbitals hold 9.82 electrons, and dxy + dx²−y² − (dxz + dyz)/2 − dz² is −0.01, with z along the axis of Vzz. These counts move charge from anions to cations, so they compare only between sites with like neighbours, and to about 0.03 electron. A positive imbalance makes Vzz more positive, but uneven p orbitals, which aren't counted, often outweigh it."]}, "run_times": {"this_property": ["r²SCAN single point with electric field gradients (8 atoms, 245 k-points): 6 s on 4 vCPUs (AMD EPYC).", "r²SCAN single point (8 atoms, 245 k-points): 8 s on 4 vCPUs (AMD EPYC).", "Together these used 56 vCPU-seconds."]}}